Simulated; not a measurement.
{"step": "C–H → bare C + H in a nearby bond, in a cell of charge +1", "site": "a dangling bond on C, backed by three Si", "place": "1.0 Å into the 4H-SiC from interface 2, the C face, (000-1), of 4H-SiC under Al₂O₃", "stack": "Al₂O₃ on 4H-SiC(0001)", "series": ["H that leaves one passivated site, to end in a nearby bond (at H172, a dangling bond on C, backed by three Si) in a stack of Al₂O₃ on 4H-SiC(0001), by the charge", "the step X–H → bare X + H in a nearby bond, in a cell of charge +1 (X is the site's own atom), at the dangling bonds in a stack of Al₂O₃ on 4H-SiC(0001)"], "model": "The clean cell has 285 atoms and is 11.1 × 11.1 Å in the plane. It repeats 12 Å of 4H-SiC and 12 Å of amorphous Al₂O₃, with no vacuum. The cell is a periodic stack of 12 Å of 4H-SiC(0001), at its own r²SCAN lattice in the plane, and 12 Å of amorphous Al₂O₃, of about 3.1 g/cm³. The channel's two faces have 13 Si–O, 7 C–Al, 6 C–O, 2 C–H and 2 Si–H bonds. The film has just enough oxygen to close every shell. The learned potentials NEP89 and PET-MAD melted the film and cooled it over about 90 ps, with restraints that kept the faces' chosen bonds, the layers and a small dipole, and kept it from crystallising. It was chosen from several such quenches for a clean gap and a weak field in the channel, in r²SCAN. r²SCAN made and undid 12 defects in it, to let it settle, and relaxed its atoms and its period. A real interface has many local structures, and this is only one model. The disorder of so small a cell leaves a built-in field of about 0.9 V/nm in the film, in HSE06, which shifts its levels with depth.", "method": "Plane-wave PAW DFT in our DFT code, with waves that fade out about a cutoff of 510 eV and end at 561, the one k-point (¼, ¼, ¼) and 0.01 eV of Gaussian smearing. A model of springs sketched routes for this step, with its possible partners and the sides from which they meet. A learned potential followed those, and proposed 4 routes. The meta-GGA r²SCAN took a single point at each one's top, and relaxed the ends of each, with all atoms free in a fixed lattice. It ran a climbing-image nudged elastic band of five inner images on 2 of them, and the one with about the lowest top is given, with a preference for the named bonds and for low ends. The screened hybrid HSE06 then relaxed that route's ends and band again. The values in the double range-separated hybrid HISS are single points on HSE06's structures. A charge's periodic images are removed by this study's own solution of Komsa and Pasquarello's model for layered dielectrics. A band edge is the bulk's in the same functional, lined up by the potential in its layer. Every functional's start, top and end were solved with a search for lower electronic states. This is one step at one site of one model, and another mechanism can be lower. The energies have no vibrations, tunnelling or temperature.", "known_errors": "Against 10 measured activation energies of H₂'s reaction with dangling bonds and of the H's loss, with zero-point terms, HSE06 was 0.35 eV off on average (16% of their size). That missed our marks, but beat predicting no change between like cases. The others' mean misses were: HISS 0.36 eV (17%), r²SCAN 0.39 eV (18%). At the Si and Ge of a channel, its barriers counted from H₂ in the gas were on average 0.33 eV too low (21%), and its energies to free an H atom 0.48 eV too high (18%). Some of the measured barriers count from H₂ dissolved in the oxide, which could move that first error by 0.1 eV (6%) either way. Those are all in Si, SiGe, SiC or SiO₂, and no other material's, passivant's or step's energy was checked. This stack's HSE06 barrier for holes from 4H-SiC into amorphous Al₂O₃, at its (0001) face, is 0.25 eV (14%) under one laboratory's measurement. This stack's HSE06 barrier for electrons from 4H-SiC into amorphous Al₂O₃, at its (0001) face, is 0.89 eV (57%) under one laboratory's measurement. In 162 cases drawn at random, a wider search from another seed found a top over 0.1 eV lower in r²SCAN for 11, by up to 1.05 eV (65% of its barrier). In 124 cases, VASP's r²SCAN barrier on the same structures differed by 0.01 eV on average (0.9%).", "notes": ["In r²SCAN another route's end, with the products placed otherwise, lies 0.37 eV under this one's, so the barrier from there is that much higher.", "In r²SCAN the start has a hole in the stack's own bands, or on atoms further from the site. Its energy then may depend on this thin cell, so no barrier or reaction energy uses it."], "conventions": "The reaction energy is the end's less the start's. Each is this route's own local minimum, with the reactants or the products side by side, and their lowest form can lie well under it. Atoms keep their numbers in the clean stack, but for added ones and the site's own H, which follow those, and z runs across the layers. Each near atom is given in one periodic image, so a bond may cross the cell's edge. An IAO charge is an atom's charge in our DFT code's intrinsic atomic orbitals. This thin cell's gap is wider than the bulk's, so it can hold a carrier on atoms that it would leave in a thick layer.", "bonds_in_HSE06": {"broken": ["C4–Al249", "C14–H286"], "formed": ["C4–H286", "Al249–H286"]}, "barrier_eV": {"HSE06": 2.82, "HISS": 2.81}, "reverse_barrier_eV": {"HSE06": 1.91, "HISS": 2.2, "r²SCAN": 1.81}, "reaction_energy_eV": {"HSE06": 0.91, "HISS": 0.61}, "eV over the neutral passivated site alone and a hole at the valence edge of 4H-SiC": {"start": {"HSE06": -0.09, "HISS": -0.14}, "top": {"HSE06": 2.73, "HISS": 2.67, "r²SCAN": 2.97}, "end": {"HSE06": 0.83, "HISS": 0.47, "r²SCAN": 1.16}}, "agreement_of_the_functionals": {"spread_of_the_barrier": "0.01 eV, or 0% of HSE06's barrier", "all_give_the_reaction_energy_one_sign": true}, "paths": {"HSE06": {"distance_along_it_angstrom": [0.0, 0.52, 1.16, 1.66, 2.35, 3.1, 3.71], "uncorrected_energy_eV": [0.0, 0.25, 1.52, 2.82, 1.71, 1.08, 0.92], "lengths_angstrom": {"C4–Al249": [2.08, 2.09, 2.12, 2.15, 2.33, 2.52, 2.54], "C4–H286": [3.08, 2.67, 2.08, 1.52, 1.12, 1.1, 1.1], "C14–H286": [1.09, 1.09, 1.13, 1.53, 2.29, 2.99, 3.49], "Si29–H286": [2.38, 2.19, 1.83, 1.7, 1.98, 2.43, 2.69], "Al249–H286": [2.84, 2.59, 2.43, 2.25, 1.93, 1.86, 1.92]}}, "r²SCAN": {"distance_along_it_angstrom": [0.0, 0.56, 1.1, 1.65, 2.29, 3.04, 3.67], "uncorrected_energy_eV": [0.0, 0.29, 1.29, 2.89, 1.91, 1.26, 1.09], "lengths_angstrom": {"C4–Al249": [2.07, 2.09, 2.13, 2.15, 2.31, 2.51, 2.53], "C4–H286": [3.1, 2.65, 2.14, 1.52, 1.12, 1.1, 1.1], "C14–H286": [1.09, 1.09, 1.12, 1.56, 2.27, 2.97, 3.48], "Si29–H286": [2.38, 2.17, 1.87, 1.71, 1.95, 2.41, 2.69], "Al249–H286": [2.84, 2.58, 2.42, 2.22, 1.93, 1.85, 1.91]}}}, "hydrogen's_vibrations_in_r²SCAN": {"moving_atoms_with_all_others_held": ["H286"], "harmonic_modes_per_cm": {"start": [885, 957, 2999], "top": ["1650i", 971, 1438], "end": [706, 1108, 2864]}, "zero_point_energy_to_add_eV": {"barrier": {"H": -0.151, "D": -0.107}, "reverse_barrier": {"H": -0.141, "D": -0.1}, "reaction_energy": {"H": -0.01, "D": -0.007}}}, "rates": {"about": "Estimates as (kT/h) exp(−barrier/kT), with any zero-point term above, and with no entropy or tunnelling. They are for atoms that already lie as at that end, so the supply of a reactant isn't in them. A barrier under 0.15 eV has none, nor has a path with no top between its ends, or an end that is held or that lies over a dip. The isotope ratio is from the harmonic partition functions of the modes above. An error of 0.1 eV is a factor of 18 at 125 °C, and of 6 at 400 °C.", "forward at 125 °C": {"log10_per_second": {"HSE06": -20.9, "HISS": -20.7}, "spread_in_decades": 0.2, "rate_over_that_with_D_for_every_moving_H": 3.8}, "forward at 400 °C": {"log10_per_second": {"HSE06": -6.8, "HISS": -6.8}, "spread_in_decades": 0.0, "rate_over_that_with_D_for_every_moving_H": 2.3}, "reverse at 125 °C": {"log10_per_second": {"HSE06": -9.5, "HISS": -13.1, "r²SCAN": -8.2}, "spread_in_decades": 4.9, "rate_over_that_with_D_for_every_moving_H": 3.5}, "reverse at 400 °C": {"log10_per_second": {"HSE06": -0.1, "HISS": -2.3, "r²SCAN": 0.7}, "spread_in_decades": 3.0, "rate_over_that_with_D_for_every_moving_H": 2.2}}, "electrons_in_HSE06": {"gap of 4H-SiC, eV": 3.13, "start": {"iao_charges": {"H286": 0.18, "C14": -0.97, "C4": -1.08, "Si29": 1.06}, "hirshfeld_spins": {"C15": 0.16, "O173": 0.15, "C1": 0.14, "O166": 0.14}, "localised orbitals over the valence edge of 4H-SiC": [{"eV": 0.43, "spin": "down", "filling": 0.0, "largest_shares": {"C15": 0.16, "C1": 0.14, "O173": 0.13, "O166": 0.12}}]}, "top": {"iao_charges": {"H286": 0.28, "C14": -0.81, "C4": -1.06, "Si29": 1.1}, "hirshfeld_spins": {"C14": 0.51}, "localised orbitals over the valence edge of 4H-SiC": [{"eV": 0.7, "spin": "down", "filling": 0.0, "largest_shares": {"C14": 0.43, "H286": 0.08}}]}, "end": {"iao_charges": {"H286": 0.17, "C14": -0.82, "C4": -0.96, "Si29": 1.07}, "hirshfeld_spins": {"C14": 0.57}, "localised orbitals over the valence edge of 4H-SiC": [{"eV": 1.62, "spin": "down", "filling": 0.0, "largest_shares": {"C14": 0.53}}]}}, "ends_in_HSE06": {"start": [{"atom": "H286", "bonds_angstrom": {"C14": 1.09}}, {"atom": "C14", "bonds_angstrom": {"H286": 1.09, "Si29": 1.866, "Si28": 1.866, "Si26": 1.871}, "bond_angles_degrees": [104.5, 108.4, 109.3, 109.7, 110.2, 114.5]}, {"atom": "C4", "bonds_angstrom": {"Si29": 1.864, "Si19": 1.864, "Si20": 1.87, "Al249": 2.077}, "bond_angles_degrees": [98.6, 104.6, 105.9, 106.6, 113.8, 125.3]}, {"atom": "Si29", "bonds_angstrom": {"C44": 1.844, "C4": 1.864, "C14": 1.866, "C15": 1.889}, "bond_angles_degrees": [101.7, 107.3, 108.1, 109.7, 112.2, 117.4]}], "end": [{"atom": "H286", "bonds_angstrom": {"C4": 1.101, "Al249": 1.918}, "bond_angles_degrees": [111.6]}, {"atom": "C14", "bonds_angstrom": {"Si29": 1.836, "Si28": 1.848, "Si26": 1.854}, "bond_angles_degrees": [113.4, 113.5, 115.6]}, {"atom": "C4", "bonds_angstrom": {"H286": 1.101, "Si19": 1.891, "Si29": 1.892, "Si20": 1.895}, "bond_angles_degrees": [88.8, 107.5, 110.1, 110.2, 111.4, 126.0]}, {"atom": "Si29", "bonds_angstrom": {"C14": 1.836, "C44": 1.862, "C15": 1.867, "C4": 1.892}, "bond_angles_degrees": [104.6, 105.6, 109.1, 112.1, 112.4, 113.1]}]}, "near_atoms_in_HSE06_angstrom": {"start": {"H286": [-1.11, -0.85, -0.54], "C4": [0.91, 1.31, 0.31], "C14": [-1.17, -0.91, 0.55], "Si29": [-0.68, 0.8, 1.13], "Al249": [0.26, 1.37, -1.66], "Si19": [2.18, 0.12, 0.99], "O256": [0.19, -0.31, -2.43], "C3": [1.76, -1.66, 0.48], "Si28": [0.08, -2.15, 1.18], "O168": [1.48, -1.89, -0.93], "O173": [-1.52, 1.98, -0.98], "C15": [-1.91, 2.02, 0.36], "C44": [-0.74, 0.82, 2.97], "Al261": [0.0, -2.92, -1.42], "Si26": [-2.9, -1.43, 1.03], "Si20": [1.36, 2.98, 1.02], "O266": [-1.59, -2.44, -2.13], "O190": [-2.54, 0.27, -2.43], "Al193": [-1.41, -0.85, -3.24], "Si48": [0.53, -0.41, 3.59], "O178": [1.63, 1.95, -2.64], "C43": [0.09, -2.15, 3.0], "C13": [-0.31, -3.81, 0.33], "C7": [3.9, 0.63, 0.4], "O170": [3.81, 0.93, -1.0], "C41": [-2.9, -1.41, 2.91], "Si60": [-0.33, 2.55, 3.55], "Al207": [3.28, 2.18, -2.11]}, "top, those over 0.1 Å from the start": {"H286": [0.0, 0.0, 0.0], "C4": [0.85, 1.22, 0.32], "C14": [-1.09, -0.87, 0.62], "Si29": [-0.79, 0.91, 1.21], "Al249": [0.19, 1.44, -1.72]}, "end, those over 0.1 Å from the start": {"H286": [1.37, 1.13, -0.56], "C4": [0.97, 1.31, 0.45], "C14": [-1.16, -0.95, 0.64], "Al249": [0.04, 1.45, -1.91], "Si19": [2.24, 0.08, 1.12], "O190": [-2.63, 0.29, -2.5], "O170": [3.66, 0.9, -0.97]}}, "other_routes_in_r²SCAN": ["Its top lies 0.11 eV over the given one's."], "run_times": ["r²SCAN relaxation in our DFT code (285 atoms): 49 s on 16 vCPUs (AMD EPYC).", "r²SCAN single point with a search for lower states in our DFT code (285 atoms): 80 s on 16 vCPUs (AMD EPYC).", "sketches of the reaction's routes from a model of springs: 3 s on 2 vCPUs (Intel Xeon).", "searches for saddles and their ends with a learned potential, and not DFT (285 atoms): 33 s on one shared H100.", "r²SCAN single point in our DFT code, 4 runs (285 atoms): 110 to 151 s each on 16 vCPUs (AMD EPYC 9755, Intel Xeon 6975P-C).", "r²SCAN relaxation of a reaction's end in our DFT code, 6 runs (285 atoms): 221 to 675 s each on 16 vCPUs (AMD EPYC, AMD EPYC 9755, Intel Xeon).", "r²SCAN relaxation of a reaction's end in our DFT code, 2 runs (285 atoms): 12 to 23 s each on one H100.", "r²SCAN elastic band in our DFT code, 2 runs (285 atoms): 69 s each on one H100.", "r²SCAN single point with a search for lower states in our DFT code, 3 runs (285 atoms): 13 to 20 s each on one H100.", "HSE06 relaxation in our DFT code (285 atoms): 221 s on 16 vCPUs (AMD EPYC).", "HSE06 single point with a search for lower states in our DFT code (285 atoms): 33 s on one H200.", "HSE06 relaxation of a reaction's end in our DFT code, 2 runs (285 atoms): 18 to 62 s each on one H100.", "HSE06 elastic band in our DFT code (285 atoms): 169 s on one H100.", "HSE06 single point with a search for lower states in our DFT code, 3 runs (285 atoms): 33 to 54 s each on one H100.", "HISS single point with a search for lower states in our DFT code, 3 runs (285 atoms): 47 to 59 s each on one H100.", "HISS single point with a search for lower states in our DFT code (285 atoms): 75 s on one H200.", "r²SCAN displacements of hydrogen in our DFT code, 3 runs (285 atoms): 348 to 457 s each on 16 vCPUs (Intel Xeon)."]}